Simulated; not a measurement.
{"material": "amorphous Sn₆₅Ge₂₂Zn₁₃ oxide", "nominal_atomic_percent": {"Ge": 7.67, "O": 65.16, "Sn": 22.65, "Zn": 4.53}, "how_its_cells_were_made": "The learned potential PET-MAD-S 1.6 cooled 6 melts of about 101 atoms (starting temperature 3300 to 3600 K) at 73 to 80 K/ps, with its pressure corrected to DFT's, to 45% of their starting temperature, and then to 300 K in a few ps. VASP, in r²SCAN+rVV10 without spin, then relaxed each glass's atoms and volume at 0 K. Springs kept the hot anions from pairing. So fast a quench leaves more disorder than a real glass has, and the composition may really crystallise or unmix.", "cell": "Number 5 of 6. One cell's values scatter about the glass's.", "atoms_in_the_cell": {"Ge": 8, "O": 67, "Sn": 23, "Zn": 5}, "structure": {"method": "A learned potential's quench, last relaxed in r²SCAN+rVV10 by our DFT code.", "cubic_cell_side_angstrom": 11.036, "positions_angstrom": {"Ge": [[3.79, 0.31, 4.86], [5.73, 0.06, 9.19], [2.23, 5.91, 6.81], [7.49, 3.56, 3.27], [10.59, 2.48, 8.03], [7.77, 9.0, 7.72], [7.57, 5.44, 8.33], [3.09, 2.4, 10.5]], "O": [[5.86, 7.93, 10.53], [6.53, 10.75, 2.36], [7.16, 0.98, 9.54], [6.14, 8.39, 4.11], [6.44, 4.04, 0.4], [8.81, 9.45, 3.53], [8.35, 6.57, 5.06], [7.8, 9.13, 6.0], [2.99, 10.37, 1.05], [10.61, 8.75, 6.56], [7.9, 2.14, 2.37], [1.83, 7.4, 5.91], [2.93, 1.38, 5.93], [10.21, 3.0, 6.37], [0.74, 9.15, 0.91], [3.23, 4.07, 2.85], [5.26, 5.89, 4.39], [2.79, 7.19, 0.22], [0.57, 5.41, 10.63], [5.68, 5.73, 9.33], [3.7, 5.77, 7.75], [0.21, 0.06, 4.96], [4.9, 8.92, 1.74], [10.46, 3.91, 1.38], [4.5, 1.98, 0.64], [3.75, 1.06, 3.27], [6.35, 9.61, 8.49], [9.07, 9.51, 8.74], [8.68, 9.93, 0.48], [7.33, 7.42, 1.61], [3.68, 8.81, 9.09], [5.71, 3.4, 3.21], [9.16, 5.56, 7.52], [4.97, 3.22, 6.14], [0.86, 5.26, 7.57], [3.81, 2.83, 8.87], [10.03, 7.31, 1.45], [10.36, 2.54, 3.64], [4.71, 0.56, 7.92], [8.08, 5.04, 2.52], [3.03, 9.79, 4.83], [6.43, 5.35, 6.89], [7.31, 7.35, 8.06], [5.07, 5.95, 1.49], [5.4, 10.5, 10.87], [5.09, 7.92, 6.59], [0.28, 8.4, 3.87], [10.78, 0.28, 1.76], [9.14, 1.86, 10.97], [10.69, 5.63, 4.35], [3.16, 4.1, 0.08], [0.12, 7.6, 9.42], [2.77, 0.67, 9.88], [1.04, 5.89, 2.11], [1.63, 10.21, 7.46], [8.05, 0.77, 5.2], [0.04, 10.71, 9.88], [2.98, 7.49, 3.23], [10.02, 3.61, 9.2], [9.64, 0.99, 8.08], [7.0, 3.65, 8.56], [1.25, 2.21, 8.22], [7.83, 3.52, 4.99], [1.57, 2.11, 0.5], [5.56, 0.3, 5.13], [8.32, 5.74, 10.0], [2.5, 5.03, 5.26]], "Sn": [[10.17, 9.3, 2.11], [4.21, 4.16, 4.54], [6.52, 6.97, 5.63], [9.93, 1.44, 5.17], [4.67, 3.95, 1.44], [0.86, 7.19, 0.39], [4.87, 7.3, 2.97], [5.1, 7.55, 8.49], [10.0, 5.52, 2.46], [5.04, 4.17, 8.0], [6.71, 6.07, 0.23], [0.08, 9.3, 8.4], [3.85, 8.77, 0.01], [6.86, 9.2, 0.93], [10.53, 5.54, 9.0], [2.71, 0.94, 7.85], [4.66, 0.28, 1.73], [9.81, 2.08, 1.81], [1.48, 6.54, 4.0], [7.08, 10.22, 4.33], [1.2, 9.47, 5.49], [9.06, 0.23, 9.88], [1.28, 0.11, 0.37]], "Zn": [[1.37, 4.16, 0.98], [6.57, 2.07, 5.65], [7.61, 2.93, 10.29], [9.5, 8.09, 5.01], [9.31, 4.84, 5.66]]}}, "density": {"method": "The volume that VASP's r²SCAN+rVV10 gave after the learned potential's quench.", "known_error": "It was 4% from the measured density (root mean square) in 45 oxide glasses and dense films.", "g_per_cm3": 5.82}, "thermal_conductivity": {"method": "Calculated by the harmonic theory of Allen and Feldman, in r²SCAN+rVV10 without spin, by our plane-wave PAW DFT code. That relaxed the cell's atoms again at its volume, to 0.003 eV/Å, and found its force constants by perturbation theory, at 500 eV and Γ. They were interpolated to 4×4×4 wavevectors, with the long-ranged forces of the Born charges. A mode's diffusivity sums its couplings to the others by the heat flux, and we gave that sum's delta function a Gaussian's standard deviation of 1 meV, which is four spacings of the lower half of the modes. The modes have Bose–Einstein statistics, and the structure is frozen at every temperature. Anharmonicity, the long free paths of sound waves, any electrons' heat and a film's interfaces are left out.", "known_error": "It usually reads low, and it failed its check on films. For about 55 bulk oxide glasses at room temperature, it gave a median 0.8 of the measured value, and 0.65 to 1.1 for eight in ten. About a quarter of those were measured as diffusivities, which we multiplied by our own heat capacities. For 19 oxide and nitride films the median was 0.8 too, but that range was 0.5 to 1.6, and it predicted the changes between one laboratory's films no better than assuming none. In–Zn and In–Ga–Zn oxides read 0.45 to 0.75, and no oxide of Hf or Zr could be checked. Other temperatures are nearly unchecked, and the cold values can be much lower still, as Si₃N₄'s was at 100 K.", "at_300_k_w_per_m_k": 0.702, "along_x_y_and_z_at_300_k_w_per_m_k": [0.708, 0.682, 0.715], "by_temperature_w_per_m_k": {"100 K": 0.401, "150 K": 0.525, "200 K": 0.606, "250 K": 0.662, "300 K": 0.702, "400 K": 0.751, "500 K": 0.778, "600 K": 0.794}}, "dielectric_response": {"method": "Perturbation theory in r²SCAN+rVV10 by our DFT code, on a shifted 2×2×2 mesh, with the ions' part from the harmonic modes at Γ. One soft mode can dominate that part in a cell.", "known_error": "These weren't themselves checked against measurements. In 356 oxide cells both constants were a median 2% above those of a method in VASP, whose static constant erred by about 25% against measured oxides. That one was 1.6 to 1.8 times too high for five of nine films with much La or Zr, and only 0.4 to 0.6 of the four highest measured constants, those of Nb₂O₅, SrTa₂O₆, LaLuO₃ and a bismuth borate.", "electronic_dielectric_constant": 3.92, "static_dielectric_constant": 12.8, "mean_born_charges_e": {"Ge": 3.45, "O": -1.97, "Sn": 4.02, "Zn": 2.35}}, "run_times": ["r²SCAN+rVV10 relaxation, perturbation theory with a field and Allen–Feldman sums in our DFT code (103 atoms): 685 s on 16 vCPUs (AMD EPYC)."]}